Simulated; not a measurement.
{"formula": "Rb2CaZrSe4", "space_group": "P2/m", "property": "relaxed structure and formation energy", "method": {"name": "r²SCAN+rVV10", "program": "dft"}, "notes": ["A learned potential took the relaxation's first steps, and DFT finished it. No distortion of lower symmetry was looked for, except any that an order of spins or orbitals brings, so the crystal may be unstable against one.", "The hull is built from a list of measured and predicted phases of these elements, in the same method. Most of those were relaxed by a learned potential and then loosely by DFT, which in a few left the potential's cell as it was.", "In our tests the cohesive energies of 22 transition metals missed by 0.4 eV per atom on average, and a compound carries its elements' errors in proportion.", "A label such as Rb1 counts that element's sites, in the structure's order.", "The formation energy is relative to bcc Rb, fcc Ca, ω-Zr (lower in r²SCAN+rVV10 than its usual form) and trigonal Se.", "Our list of phases has no other structure of this formula, so none was compared."], "caution": "Some of these results are doubtful; see the notes after them.", "structure": {"cell": {"a": 7.222, "b": 4.104, "c": 8.181, "beta": 106.45}, "sites": [["Rb", "1a", 0, 0, 0], ["Rb", "1e", 0.5, 0.5, 0], ["Ca", "1f", 0, 0.5, 0.5], ["Zr", "1g", 0.5, 0, 0.5], ["Se", "2m", 0.2562, 0, 0.6946], ["Se", "2n", 0.2876, 0.5, 0.3083]], "relaxed_in": "r²SCAN+rVV10", "before_relaxation": {"source": "a calculated one from the Alexandria database", "space_group": "P2/m", "cell": {"a": 7.325, "b": 4.157, "c": 8.279, "beta": 106.51}, "sites": [["Rb", "1a", 0, 0, 0], ["Rb", "1e", 0.5, 0.5, 0], ["Ca", "1f", 0, 0.5, 0.5], ["Zr", "1g", 0.5, 0, 0.5], ["Se", "2m", 0.2568, 0, 0.6928], ["Se", "2n", 0.2888, 0.5, 0.3098]]}}, "values": {"formation_energy_eV_per_atom": -1.757, "energy_above_hull_meV_per_atom": 17, "cohesive_energy_eV_per_atom": 4.34, "band_gap_eV": 1.07, "gap_is_direct": true, "least_direct_gap_eV": 1.07, "density_g_per_cm3": 4.41, "volume_Å3_per_atom": 29.07, "magnetic_order": "none", "dimensions_of_bonding": 3, "is_polar": false, "nearest_neighbours_Å": {"Zr–Se": 2.69, "Ca–Se": 2.92, "Rb–Se": 3.3}, "neighbours": {"Rb1": "6 Se (4 at 3.45 and 2 at 3.50 Å) [RbSe₆ octahedron, angles 73 to 107°]", "Rb2": "6 Se (2 at 3.30 and 4 at 3.33 Å)", "Ca": "6 Se (4 at 2.92 and 2 at 2.94 Å) [CaSe₆ octahedron, angles 82 to 98°]", "Zr": "6 Se (2 at 2.69 and 4 at 2.77 Å) [ZrSe₆ octahedron, angles 84 to 96°]", "Se1": "1 Zr at 2.69 Å, 2 Ca at 2.92 Å and 3 Rb (2 at 3.33 and 1 at 3.50 Å)", "Se2": "2 Zr at 2.77 Å, 1 Ca at 2.94 Å and 3 Rb (1 at 3.30 and 2 at 3.45 Å)"}, "lowest_mixture_of_other_formulas": [{"formula": "Rb2ZrSe3", "space_group": "Cmcm", "share_of_atoms": 0.75, "formation_energy_eV_per_atom": -1.586, "structure_is_by_analogy": true}, {"formula": "CaSe", "space_group": "Fm-3m", "share_of_atoms": 0.25, "formation_energy_eV_per_atom": -2.337, "structure_is_from": "the Materials Project"}], "energy_above_that_mixture_meV_per_atom": 17}, "notes_on_the_results": {"notes": ["Through its 6 Se, Ca shares edges with 2 Ca and 4 Zr. Through its 6 Se, Zr shares edges with 4 Ca and 2 Zr. That count leaves out Rb.", "No moments survive from a start with parallel spins.", "The band gap is direct, at Γ.", "At its size, the gap in r²SCAN+rVV10 is typically 20 to 40% too narrow, by our tests, and can be under half the real one."], "on_the_method": {"known_error": "On compounds with a large volume per atom in our tests, it missed measured formation enthalpies by 0.06 eV per atom and volumes by 1.7% on average. Its competing phases and elements may have used any of our builds. Put on one zero, their energies agreed within 0.13 meV per atom in nine of ten, but about one magnetic run in fifty ended in another state."}}, "run_times": {"relaxation_and_ground_state": ["The learned potential PET-MAD, first guess at the structure, which DFT may not use (8 atoms): 10 s on 4 vCPUs (AMD EPYC).", "r²SCAN+rVV10 single point, 2 runs (8 atoms): 12 s (36 k-points, spin-polarised) and 13 s (168 k-points) on 4 vCPUs.", "r²SCAN+rVV10 relaxation (8 atoms, 36 k-points, 5 steps): 12 s on 4 vCPUs (AMD EPYC).", "r²SCAN+rVV10 single point with band energies (8 atoms, 36 k-points, bands at 108 k-points): 8 s on 16 vCPUs (Intel Xeon).", "r²SCAN+rVV10 single point with band energies (8 atoms, 36 k-points, bands at 15 k-points): 15 s on 4 vCPUs (Intel Xeon).", "Together these used 6.3 vCPU-minutes."]}}